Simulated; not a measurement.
{"step": "COOH* → COH* + O*", "face": "Mo(321)", "about": "Part of a network of reactions for the thermal atomic layer deposition of Mo on itself. The slab was cut from the crystal at rev-vdW-DF2's lattice (a = 3.149 Å), and is 8.2 Å thick, with its lowest 45% of atoms held. It has narrow (110) terraces, between close-packed steps. In rev-vdW-DF2's tests of this slab with Cl, CO and an adatom, a finer k-mesh than the energies' moved an energy of adsorption by up to 0.02 eV (0.9%), a wider cell (where the site was the same) by 0.010 eV (0.5%), and more held layers by 0.007 eV (0.4%), where the percentages are of those energies' mean size.", "method": "Plane-wave PAW DFT in our DFT code. rev-vdW-DF2 made the structures and vibrations, from starts that learned potentials proposed, and r²SCAN+rVV10, optB88-vdW and RPBE are single points on those structures. optB88-vdW is close kin to rev-vdW-DF2, so their agreement shows little, and RPBE has no dispersion, so it binds large fragments too weakly. A star marks what is adsorbed. Each fragment is alone in its cell on a clean face, where a film that grows is crowded and rough. Energies are electronic, with no zero-point energy unless they say so. The slab is Mo66, with its lowest 30 atoms held, in a cell of 1.11 nm² by 25 Å, with a dipole correction. Its k-mesh is 2×2 shifted for structures and 3×3 for energies, which are extrapolated from a Gaussian smearing of 0.2 eV. Each energy had a search for lower electronic states. rev-vdW-DF2's also tested for a magnet, and the other methods have spin only where it found one. Wavenumbers are with the slab held still, so by the reduced mass the stretch of a bond to one of its atoms is too low, by up to about half where that atom is much the lighter. Reactants and products are each at their lowest found, and apart, from runs that aren't among those timed here. Atoms count as bonded within 1.22 times the sum of their covalent radii plus 0.1 Å, and hollows of different stacking aren't told apart.", "search": "The learned potential PET-MAD began 18 scans and 40 guesses with the bonds half made, and refined the lowest, which it also tried at 24 other places. Another learned potential climbed from 32 copies of the lowest tops. DFT tried 3 of the lowest paths, and a lower one may exist. Moves between sites and conformers are taken to be faster than the step. One calculator jumped between all these structures, which is the likely cause of any warning on its trajectory's energy.", "known_errors": ["Against 15 barriers of small molecules on Ru, Rh, Ir and NiAl, derived from measurements (three are those of functionals that match molecular beams, one of them RPBE), the mean absolute error was 0.41 eV (46% of the mean size) in rev-vdW-DF2, 0.50 (55%) in r²SCAN+rVV10, 0.35 (39%) in optB88-vdW and 0.16 (18%) in RPBE. On average rev-vdW-DF2 put the 7 from the gas 0.56 eV (77%) too low, the 5 splittings on the surface 0.29 eV (31%) too low and the 3 recombinations 0.28 eV (22%) too high. In rev-vdW-DF2, 29 differences between them of over 0.2 eV (0.87 on average) were 58% off, and 86% had the right sign. So rev-vdW-DF2 missed our pass mark (0.2 eV and 25%, with differences under 50% off and 85% right in sign). RPBE met it. Trends between faces are barely tested. No measured case had a halogen, a precursor or a large ligand, or was on Mo or a silicide.", "A random 162 steps were searched again on PET-MAD alone, about three times as hard and from another seed. In rev-vdW-DF2 its top was over 0.1 eV lower (about 14% of a typical barrier) in 24, and that much higher in 11. Only 10 of the lower ones were converged saddles that lead to the products, and those were at most 0.5 eV lower.", "As a test of the program alone, VASP made r²SCAN+rVV10 single points on the same structures for 1099 steps of smaller fragments without spin. Its barriers differed from our DFT code's by a mean 0.004 eV (0.6% of their mean size), and by at most 0.03."], "outcome": "The top is a saddle that was converged on DFT's forces, with a negative curvature along its mode. DFT relaxations from its two sides gave the structures before and after it. Those could stop at 0.05 eV/Å, so either may be a shelf and no true minimum.", "top_above_the_reactants_eV": {"rev-vdW-DF2": 0.56, "r²SCAN+rVV10": 0.61, "optB88-vdW": 0.6, "RPBE": 0.95, "range": "0.39 eV, 57% of their mean size (0.05 eV without RPBE)"}, "reaction_energy_eV": {"rev-vdW-DF2": -1.25, "r²SCAN+rVV10": -1.34, "optB88-vdW": -1.22, "RPBE": -0.97, "range": "0.37 eV, 31% of their mean size (0.12 eV without RPBE)", "signs": "agree"}, "rates": {"about": "By transition-state theory, at kT/h over the highest in free energy of the top and the two sides, with no tunnelling, diffusion or count of equivalent paths. Where two fragments meet, a constant is per site, and is to be multiplied by both coverages. The adsorbate's atoms vibrate harmonically on a rigid slab, with imaginary modes and those under 50 cm⁻¹ raised to that, which understates the entropy of what is loosely bound.", "°C": [200, 300, 400], "forward": {"rev-vdW-DF2_zero_point_change_to_the_top_eV": -0.09, "rev-vdW-DF2_prefactor_over_the_top_at_300_°C_per_s": "2.2e+12", "log10_rate_constant_per_s": {"rev-vdW-DF2": [7.3, 8.2, 8.9], "r²SCAN+rVV10": [6.7, 7.7, 8.5], "optB88-vdW": [6.8, 7.8, 8.5], "RPBE": [3.1, 4.8, 5.9], "range": [4.2, 3.4, 3.0], "range_without_RPBE": [0.6, 0.5, 0.4]}}, "backward": {"rev-vdW-DF2_zero_point_change_to_the_top_eV": -0.02, "rev-vdW-DF2_prefactor_over_the_top_at_300_°C_per_s": "5.6e+12", "log10_rate_constant_per_s": {"rev-vdW-DF2": [-6.3, -3.0, -0.6], "r²SCAN+rVV10": [-7.8, -4.2, -1.7], "optB88-vdW": [-6.4, -3.1, -0.7], "RPBE": [-7.5, -3.9, -1.4], "range": [1.5, 1.2, 1.1], "range_without_RPBE": [1.5, 1.2, 1.1]}}}, "in_rev-vdW-DF2": {"apart": {"COOH*": "O to 2 Mo; C to 2 Mo", "COH*": "C to 4 Mo; O to 1 Mo", "O*": "O to 3 Mo"}, "along_the_path": {"before": {"eV_against_the_top_on_the_structures_mesh": -0.2, "parting_O1–C2_Å": 1.4, "bonded": "O to 3 Mo; C to 3 Mo; O to 1 Mo"}, "top": {"eV_against_the_top_on_the_structures_mesh": 0.0, "parting_O1–C2_Å": 1.71, "bonded": "O to 3 Mo; C to 3 Mo; O to 1 Mo"}, "after": {"eV_against_the_top_on_the_structures_mesh": -1.13, "parting_O1–C2_Å": 2.56, "bonded": "O to 3 Mo; C to 3 Mo"}}, "at_the_top": {"bonds_to_the_slab_Å": {"O1–Mo(s)": [2.09, 2.14, 2.25], "C2–Mo(s)": [2.1, 2.27, 2.3], "O3–Mo(s)": [2.35]}, "own_bonds_Å": {"O1–C2": 1.71, "C2–O3": 1.4, "O3–H4": 0.99}, "bader_charge_e": -1.45, "bader_charges_e": {"O1": -1.0, "C2": 0.07, "O3": -1.06, "H4": 0.55}, "work_function_eV": {"clean": 4.45, "with_it": 4.43}, "d_band_centre_of_the_bonded_atoms_when_clean_eV": -0.19, "largest_move_of_a_slab_atom_Å": 0.15, "wavenumbers_cm-1": "502i 167 237 270 317 365 418 500 588 950 1186 3292", "structure_Å": "O1 0.00 0.00 0.68; C2 1.19 1.21 0.48; O3 0.74 2.16 1.40; H4 -0.25 2.10 1.48; Mo(s) 0.11 0.71 -1.45; Mo(s) 0.19 -1.96 -0.02; Mo(s) -2.04 -0.05 0.04; Mo(s) 1.06 3.19 -0.68; Mo(s) 2.98 1.18 -0.63"}}, "run_times": ["a search for a fragment's poses with the learned potential PET-MAD (70 atoms): 281 s on 16 vCPUs (AMD EPYC).", "a search for a step's saddles with the learned potential PET-MAD (70 atoms): 456 s on 16 vCPUs (AMD EPYC).", "rev-vdW-DF2 search for a saddle and its ends in our DFT code, with the learned potential PET-MAD choosing the steps, 2 runs (70 atoms): 665 to 751 s each on 16 vCPUs (Intel Xeon).", "rev-vdW-DF2 relaxation of a slab in our DFT code (66 atoms): 29 s on 16 vCPUs (AMD EPYC).", "rev-vdW-DF2 single point on a slab in our DFT code, with a search for lower electronic states, 3 runs (66 to 70 atoms): 16 to 441 s each on 16 vCPUs (AMD EPYC, Intel Xeon).", "r²SCAN+rVV10 single point on a slab in our DFT code, with a search for lower electronic states, 2 runs (66 to 70 atoms): 117 to 153 s each on 16 vCPUs (AMD EPYC).", "optB88-vdW single point on a slab in our DFT code, with a search for lower electronic states, 2 runs (66 to 70 atoms): 36 to 121 s each on 16 vCPUs (AMD EPYC).", "RPBE single point on a slab in our DFT code, with a search for lower electronic states, 2 runs (66 to 70 atoms): 34 to 37 s each on 16 vCPUs (AMD EPYC).", "searches for saddles and their ends with a learned potential, and not DFT (70 atoms): 24 s on one shared H100.", "rev-vdW-DF2 force constants of an adsorbate by finite differences in our DFT code (70 atoms): 411 s on 16 vCPUs (AMD EPYC)."]}